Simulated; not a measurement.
{"formula": "ZnIn2GeO6", "space_group": "R3", "property": "piezoelectric response", "method": {"name": "r²SCAN, from the Berry phases and stresses of strained cells, the Born charges and the vibrations at Γ, at 0 K", "program": "dft", "known_error": "In our tests of r²SCAN on three crystals like wurtzite, d₃₃ was 2 to 20% from the measured one, and a soft crystal's coefficients, or those whose electrons' and atoms' parts largely cancel, can be much further off."}, "notes": ["The coefficients are the independent ones of one domain, in Voigt's notation, with x along a and y in the plane of a and b. e is for a held strain, and d for a free crystal. Both change sign in the inverted crystal.", "The remaining notes are on the crystal's structure and ground state.", "The gap of an oxide of Zn, Cd, In or tetravalent Sn in r²SCAN is often half the real one."], "values": {"largest_longitudinal_e_C_per_m2": 2.79, "largest_longitudinal_d_pC_per_N": 12.4, "largest_shear_d_pC_per_N": 15.1, "size_of_hydrostatic_d_pC_per_N": 15.9, "largest_longitudinal_g_mV_m_per_N": 66.3, "largest_thickness_coupling_k2_percent": 17.4, "largest_shear_thickness_coupling_k2_percent": 7.8, "largest_clamped_film_e31f_C_per_m2": 0.92, "largest_harvesting_figure_GPa": 6.5, "e_C_per_m2": {"e11": -0.28, "e14": 0.19, "e15": -0.55, "e22": -0.13, "e31": -1.76, "e33": -2.79}, "d_pC_per_N": {"d11": -2.7, "d14": 5.6, "d15": -12.9, "d22": -2.4, "d31": -1.8, "d33": -12.4}, "elastic_constants_GPa": {"C11": 305, "C12": 149, "C13": 78.1, "C33": 204, "C44": 51.6, "C14": 20.5, "C15": -2.7}}, "structure": {"cell": {"a": 5.274, "c": 13.934}, "sites": [["Zn", "3a", 0, 0, 0], ["In", "3a", 0, 0, 0.2237], ["In", "3a", 0, 0, 0.7317], ["Ge", "3a", 0, 0, 0.5191], ["O", "9b", 0.0188, 0.726, 0.6114], ["O", "9b", 0.0468, 0.34, 0.1192]], "relaxed_in": "r²SCAN", "starting_structure": "a calculated one from the Alexandria database"}, "ground_state": {"method": "r²SCAN", "program": "dft", "energy_above_hull_meV_per_atom": 45, "magnetic_order": "none"}, "notes_on_the_results": {"notes": ["The longitudinal e is largest in size along c, at −2.79 C/m². Of that, 0.00 comes from the electrons with the atoms held, and −2.79 from the atoms' shifts, to which the vibration at 213 cm⁻¹ (51% In and 40% O, by kinetic energy) gives −1.93.", "A plate's most nearly longitudinal thickness vibration has a coupling k² of up to 17.4%, with the plate's normal along c. Along it, the static permittivity with the cell held is 20.6, and the stiffness against stretching is 204 GPa. A shear thickness vibration's k² is up to 7.8%, with the normal along (x, y, z) = (0.92, 0.28, 0.29). Its motion is along (x, y, z) = (−0.02, −0.52, 0.85), with an e of 0.67 C/m² in size and a stiffness at zero field of 47.4 GPa. The static permittivity along that normal is 12.6.", "In a film that its substrate holds in the plane, the transverse coefficient e₃₁,f, which is the charge on its faces for a stretch in the plane, is up to 0.92 C/m² in size, with the film's normal along (x, y, z) = (0.61, 0.57, 0.56). With that normal, e₃₁,f is −0.92 C/m² for a stretch along (x, y, z) = (−0.57, 0.80, −0.19), against −0.16 for one across that. Of the −0.92, −0.05 comes from the electrons with the atoms held, and −0.87 from the atoms' shifts. The harvesting figure e₃₁,f²/ε is up to 6.5 GPa, with the normal along (x, y, z) = (0.70, 0.65, 0.31), where e₃₁,f is 0.89 C/m² in size and the film's relative permittivity is 13.7.", "In size, the largest longitudinal d is 12.4 pC/N, along c. The largest voltage coefficient g of a plate with electrodes on its faces, which is d over the free crystal's permittivity, both along its normal, is 66.3 mV m/N, along (x, y, z) = (−0.60, −0.60, 0.54). The largest shear coefficient of any cut is 15.1 pC/N in size, with the field along (x, y, z) = (0.92, 0.36, 0.17), and the shear in a plane that contains the field. The hydrostatic coefficient, which is the polarisation that an equal pressure on all sides gives, is 15.9 pC/N in size. For a field along the polar axis, in whichever sense gives the larger result, the least of the three principal strain coefficients is 1.8 pC/N, so the crystal swells in every direction."]}, "run_times": {"this_property": ["r²SCAN DFPT Γ-point phonons, permittivity and Born charges with their ground state (10 atoms, 5×5×5 k-mesh, further k-points of its own for the field's response): 45 s on 16 vCPUs (Intel Xeon).", "r²SCAN single point with Berry-phase polarisation, 5 runs (10 atoms, 5×5×5 k-mesh): 19 to 33 s each on 4 vCPUs (Intel Xeon), summing to 2.4 min.", "Together these used 21 vCPU-minutes."]}}